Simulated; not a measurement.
{"formula": "Ba2NiC2", "space_group": "P-3m1", "property": "electric field gradients and quadrupole couplings", "method": {"name": "r²SCAN", "program": "our DFT code", "known_error": "In our tests on 74 crystals, none a known magnet or with a U, 83 quadrupole couplings lay typically 10% from the measured ones, but small ones can be far off, and in four salts with nearly degenerate d orbitals Fe's Mössbauer splittings were mostly 1.6 to 3 times too large."}, "notes": ["The gradients are for atoms at rest. Vzz is the tensor's principal value of largest size. A coupling is the size of eQVzz/h, for the isotope's tabulated quadrupole moment Q (Stone, IAEA, INDC(NDS)-0833, 2021).", "The gradient at Ni is less sure than the known error says. In our repeats of gradients over 0.3 × 10²¹ V/m² that passed our other checks, our DFT code's and VASP's sizes differed by over a quarter at 17 of 48 sites of Ni and 12 of 44 of Ir, against 4% of all others.", "The gradients are those of the magnetic state, whose order, uneven filling of the orbitals or slight distortion can give a site a gradient or an asymmetry that the structure's symmetry forbids. Where it makes a site's atoms differ, the largest is given. An NQR line leaves out the hyperfine field of that order, which would split it.", "The remaining notes are on the crystal's structure and ground state.", "r²SCAN can give a metal moments that are too large, or that the real one lacks, and can choose the wrong order."], "caution": "Some of these results are doubtful; see the notes after them.", "values": {"sites": {"Ba": {"Vzz_1e21_V_per_m2": 9.05, "asymmetry": 0.0, "Vzz_axis": "along c", "isotope": "137Ba", "quadrupole_coupling_size_MHz": 51.6, "highest_NQR_line_MHz": 25.8}, "Ni": {"Vzz_1e21_V_per_m2": -7.56, "asymmetry": 0.0, "isotope": "61Ni", "quadrupole_coupling_size_MHz": 29.6, "highest_NQR_line_MHz": 14.8}, "C": {"Vzz_1e21_V_per_m2": -4.37, "asymmetry": 0.0}}}, "structure": {"cell": {"a": 5.168, "c": 4.931}, "sites": [["Ba", "2d", "1/3", "2/3", 0.2859], ["Ni", "1a", 0, 0, 0], ["C", "2c", 0, 0, 0.3675]], "relaxed_in": "r²SCAN", "starting_structure": "a guess, made by putting other elements into another crystal's structure, and relaxing or resizing it with learned potentials"}, "ground_state": {"method": "r²SCAN", "program": "our DFT code", "energy_above_hull_meV_per_atom": 0, "magnetic_order": "ferromagnetic", "kind_of_order_is_decided_in_this_method": false}, "notes_on_the_results": {"notes": ["At Ni and C, a coarser mesh of k-points may change the gradient by up to a quarter, or by 0.04 × 10²¹ V/m² where it is small."]}, "run_times": {"this_property": ["Our DFT code, r²SCAN single point with electric field gradients, 2 runs (5 atoms, spin-polarised): 23 s (1,911 k-points) and 39 s (4,131 k-points) on 16 vCPUs (AMD EPYC)."]}}